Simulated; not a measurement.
{"formula": "RbLiTiS3", "space_group": "C2/c", "property": "spin–orbit splittings at the band edges", "method": {"name": "r²SCAN with spin–orbit coupling", "program": "dft", "known_error": "In our tests on 11 semiconductors with no atom heavier than tellurium, r²SCAN's split-off energies were typically 5% under the measured ones (in Carrier and Wei, arXiv:cond-mat/0403409), while its gaps are usually too narrow, and its spin splittings have had only one test against measurement (Sakano et al., arXiv:1205.3005)."}, "notes": ["The bands, and so the gap, were made self-consistent with spin–orbit coupling, with no atom moved.", "The crystal has an inversion, which with time reversal keeps every level twofold, so no band's spins are split.", "The remaining notes are on the crystal's structure and ground state.", "The gap in r²SCAN is typically 20 to 30% too narrow, by our tests."], "structure": {"cell": {"a": 6.79, "b": 12.467, "c": 6.598, "beta": 97.5}, "sites": [["Rb", "4e", 0, 0.2412, 0.25], ["Li", "4e", 0, 0.9303, 0.25], ["Ti", "4e", 0, 0.556, 0.25], ["S", "4e", 0, 0.7323, 0.25], ["S", "8f", 0.2361, 0.4785, 0.5054]], "relaxed_in": "r²SCAN", "starting_structure": "a calculated one, made by putting other elements into a structure from the Materials Project or the Crystallography Open Database and relaxing it with the learned potential PET-OMat"}, "values": {"r²SCAN_gap_without_the_coupling_eV": 1.43, "r²SCAN_gap_with_the_coupling_eV": 1.43, "valence_top_at": "Γ", "conduction_bottom_at": "Γ", "valence_spin_splitting_meV": 0, "valence_spin_splitting_coefficient_α_eV_Å": 0, "conduction_spin_splitting_meV": 0, "conduction_spin_splitting_coefficient_α_eV_Å": 0}, "ground_state": {"method": "r²SCAN", "program": "dft", "energy_above_hull_meV_per_atom": 0, "magnetic_order": "none"}, "notes_on_the_results": {"notes": ["Without the coupling, neither edge is a threefold level that lies clear of the other bands, so no split-off energy is given."]}, "run_times": {"this_property": ["r²SCAN+SOC single point with band energies (12 atoms, 36 k-points, with a search for the band edges over many further k-points): 11 s on 16 vCPUs (AMD EPYC)."]}}